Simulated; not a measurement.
{"material": "amorphous Si₅₄Al₂₈Ge₁₈ oxide", "family": "silicate glasses and oxynitrides", "design": {"base": "Si", "second": "Al", "second_percent": 28, "third": "Ge", "third_percent": 18, "fourth": null, "fourth_percent": 0, "nitrogen": 0}, "nominal_atomic_percent": {"Al": 9.79, "Ge": 6.29, "O": 65.03, "Si": 18.88}, "method": "One cell of this glass, which learned potentials quenched from the melt and DFT then relaxed. One cell's values scatter about the glass's. Springs kept the hot anions from pairing. So fast a quench leaves more disorder than a real glass has, and the composition may really crystallise or unmix. VASP then calculated the cells in r²SCAN+rVV10 at one k-point, without spin. A cell counts as relaxed if no force is over 0.15 eV/Å. A learned potential proposes how the ions follow a strain or a field, and directions in which it slides are pinned. That can leave one cell's modulus a fifth too high. The moduli are Voigt's averages, an upper bound. Neighbours are counted within 1.32 times the cation's usual distance to its three nearest anions, and their means are over the cations. The mean bond length averages each kind of bond's median. The formation energy is from the elements' crystals and molecules, whose runs had their own cutoff and k-meshes, with no correction. The electrons' responses are plain r²SCAN's. The spectrum is of independent electrons on a finer mesh, with the empty bands raised by HSE06's shift. Tauc's line is fitted where α is 30,000 to 200,000 per cm, and no gap is given where it ends well below the cells' lowest transitions. The index is at 633 nm, from ε∞ in a finite field, with that spectrum's dispersion.", "check_against_measurements": {"summary": "Against measurements on dense films and bulk glasses of oxides and oxynitrides, this method's mean error, and its root-mean-square error in a change, were: density 1% low and 5% (45 cases); Young's modulus 18% low and 21% (29 cases); index 1% high and 3% (34 cases); dielectric constant κ 3% low and 37% (76 cases); Tauc gap 13% low and 23% (31 cases, and 1 with no value). Over amorphous materials of all sorts, they were 1% high and 2% for 50 bond lengths, and 1% high and 13% for 53 coordination numbers. No formation energy or thermal conductivity was compared.", "properties": {"density": {"bar": "met", "least_change_taken_as_resolved": "12%"}, "Young's modulus": {"bar": "missed, with an error in a change of 21% (23% among films), against a bar of 11% and 64% for predicting no change", "least_change_taken_as_resolved": "26%"}, "refractive index": {"bar": "missed, with an error in a change of 4.1% among films, against a bar of 3.5% and 19% for predicting no change", "least_change_taken_as_resolved": "7%"}, "dielectric constant κ": {"bar": "missed, with an error in a change of 37% (45% among films), against a bar of 15% and 90% for predicting no change", "least_change_taken_as_resolved": "57%"}, "Tauc gap": {"bar": "missed, with an error in a change of 23%, against a bar of 9% and 39% for predicting no change", "least_change_taken_as_resolved": "26%"}, "mean bond length": {"bar": "missed, with an error in a change of 2.7% among films, against a bar of 2% and 22% for predicting no change", "least_change_taken_as_resolved": "4%"}, "mean coordination number": {"bar": "missed, with an error in a change of 13% (15% among films), against a bar of 10% and 69% for predicting no change", "least_change_taken_as_resolved": "17%"}}}, "atoms_in_the_cell": {"Al": 10, "Ge": 6, "O": 65, "Si": 19}, "density_g_per_cm3": 2.782, "youngs_modulus_gpa": 78.587, "mean_coordination": 4.029, "mean_bond_length_angstrom": 1.68, "formation_energy_ev_per_atom": -2.769, "static_dielectric_constant": 5.015, "refractive_index": 1.56, "tauc_gap_ev": 5.746, "bulk_modulus_gpa": 51.469, "shear_modulus_gpa": 31.548, "electronic_dielectric_constant": 2.401, "hse06_gap_between_levels_at_gamma_ev": 5.212, "failures": [], "structure_from_the_learned_potential": {"cubic_cell_side_angstrom": 11.102, "positions_angstrom": {"Al": [[10.542, 4.504, 2.066], [10.57, 7.864, 6.27], [0.72, 9.127, 3.571], [5.773, 6.896, 10.42], [8.608, 2.494, 2.045], [3.1, 6.996, 10.571], [0.066, 7.565, 9.395], [5.008, 4.866, 3.913], [5.82, 1.764, 1.009], [5.615, 2.585, 6.454]], "Ge": [[8.153, 0.564, 10.361], [8.778, 0.486, 4.46], [7.419, 4.911, 6.857], [4.19, 10.929, 3.411], [1.522, 10.238, 8.696], [6.017, 8.639, 3.47]], "O": [[6.539, 5.353, 3.215], [6.885, 2.768, 2.437], [4.765, 7.733, 2.634], [2.695, 10.928, 9.853], [5.115, 0.404, 0.051], [2.766, 7.949, 0.797], [4.342, 7.716, 9.452], [10.78, 2.486, 7.386], [7.118, 6.036, 9.893], [0.433, 7.149, 7.574], [5.607, 0.879, 6.764], [0.363, 9.257, 9.518], [8.57, 7.764, 1.008], [4.387, 5.829, 11.086], [10.46, 6.038, 1.328], [9.684, 0.678, 5.939], [1.696, 6.616, 9.541], [0.216, 3.436, 9.815], [9.295, 1.195, 2.993], [5.0, 10.212, 8.651], [8.292, 10.093, 11.043], [7.187, 1.258, 4.676], [10.663, 8.489, 2.448], [8.994, 4.146, 2.949], [8.711, 5.443, 7.87], [7.001, 9.467, 2.264], [10.037, 3.049, 1.011], [0.716, 0.044, 7.458], [4.834, 8.113, 6.892], [7.059, 9.761, 6.915], [0.929, 4.335, 2.857], [8.909, 8.031, 6.514], [5.49, 3.154, 4.703], [8.929, 6.683, 3.363], [9.774, 6.71, 9.786], [8.142, 5.113, 5.289], [2.572, 3.948, 0.811], [5.943, 5.828, 7.261], [6.846, 7.931, 4.849], [4.432, 1.668, 9.052], [7.24, 0.471, 8.878], [5.111, 3.224, 0.426], [0.832, 10.872, 3.377], [3.103, 0.525, 4.535], [3.56, 4.103, 9.506], [2.651, 9.126, 7.913], [2.088, 2.079, 2.766], [3.681, 10.079, 1.999], [5.189, 1.187, 2.755], [9.594, 1.485, 9.983], [0.933, 1.658, 5.247], [3.657, 4.271, 3.068], [7.05, 3.261, 7.115], [2.277, 8.357, 3.374], [6.227, 8.375, 0.025], [5.265, 9.963, 4.354], [0.333, 8.743, 5.206], [8.831, 4.154, 10.138], [2.069, 2.331, 8.317], [4.174, 3.338, 7.041], [3.167, 6.273, 7.311], [8.453, 9.889, 4.597], [4.511, 6.03, 5.073], [7.57, 1.603, 0.553], [1.111, 4.684, 7.686]], "Si": [[3.58, 2.891, 8.431], [1.646, 1.014, 3.924], [9.728, 7.286, 2.04], [6.348, 10.957, 7.694], [0.015, 1.173, 6.484], [7.506, 8.94, 0.799], [8.61, 5.638, 9.481], [4.187, 8.768, 8.191], [9.909, 3.013, 10.47], [2.32, 3.675, 2.438], [1.717, 6.131, 7.919], [4.646, 6.496, 6.56], [0.745, 3.239, 8.307], [6.223, 2.091, 3.718], [8.067, 5.345, 3.696], [7.82, 8.916, 5.733], [4.252, 0.289, 9.834], [3.33, 8.468, 2.21], [3.947, 4.188, 11.091]]}}, "structure_relaxed_by_dft": {"cubic_cell_side_angstrom": 11.081, "positions_angstrom": {"Al": [[10.523, 4.489, 2.072], [10.553, 7.866, 6.264], [0.709, 9.115, 3.553], [5.762, 6.896, 10.39], [8.599, 2.48, 2.032], [3.095, 6.983, 10.544], [0.075, 7.546, 9.381], [5.009, 4.852, 3.909], [5.825, 1.77, 1.018], [5.602, 2.576, 6.446]], "Ge": [[8.153, 0.564, 10.333], [8.757, 0.461, 4.447], [7.409, 4.892, 6.859], [4.171, 10.905, 3.412], [1.519, 10.236, 8.693], [6.004, 8.619, 3.458]], "O": [[6.529, 5.344, 3.195], [6.875, 2.753, 2.429], [4.751, 7.715, 2.614], [2.699, 10.91, 9.857], [5.137, 0.403, 0.063], [2.747, 7.937, 0.785], [4.33, 7.702, 9.424], [10.738, 2.493, 7.372], [7.105, 6.025, 9.884], [0.444, 7.149, 7.553], [5.583, 0.869, 6.743], [0.366, 9.235, 9.508], [8.517, 7.73, 1.02], [4.387, 5.826, 11.062], [10.428, 6.015, 1.32], [9.643, 0.664, 5.936], [1.695, 6.596, 9.521], [0.231, 3.451, 9.797], [9.276, 1.178, 2.981], [4.998, 10.198, 8.641], [8.297, 10.071, 11.02], [7.172, 1.246, 4.67], [10.639, 8.475, 2.426], [8.978, 4.122, 2.946], [8.708, 5.428, 7.861], [6.976, 9.47, 2.252], [10.036, 3.042, 1.017], [0.691, 0.046, 7.452], [4.826, 8.113, 6.865], [7.052, 9.734, 6.905], [0.934, 4.349, 2.872], [8.889, 7.99, 6.504], [5.495, 3.159, 4.701], [8.927, 6.661, 3.37], [9.768, 6.689, 9.781], [8.116, 5.067, 5.279], [2.565, 3.95, 0.814], [5.939, 5.828, 7.252], [6.82, 7.892, 4.84], [4.433, 1.666, 9.041], [7.233, 0.479, 8.854], [5.107, 3.224, 0.432], [0.827, 10.854, 3.358], [3.089, 0.53, 4.543], [3.549, 4.097, 9.491], [2.646, 9.128, 7.891], [2.078, 2.081, 2.765], [3.665, 10.065, 1.989], [5.166, 1.192, 2.756], [9.605, 1.479, 9.967], [0.909, 1.659, 5.237], [3.662, 4.25, 3.066], [7.033, 3.243, 7.124], [2.263, 8.339, 3.368], [6.206, 8.39, 11.074], [5.258, 9.945, 4.35], [0.305, 8.756, 5.186], [8.813, 4.136, 10.13], [2.06, 2.32, 8.296], [4.162, 3.335, 7.024], [3.172, 6.262, 7.294], [8.432, 9.842, 4.576], [4.507, 6.028, 5.052], [7.575, 1.605, 0.551], [1.115, 4.676, 7.651]], "Si": [[3.572, 2.882, 8.415], [1.632, 1.015, 3.923], [9.7, 7.269, 2.032], [6.338, 10.934, 7.674], [11.072, 1.174, 6.478], [7.485, 8.932, 0.79], [8.599, 5.625, 9.474], [4.18, 8.764, 8.168], [9.909, 3.01, 10.454], [2.316, 3.673, 2.44], [1.719, 6.12, 7.894], [4.645, 6.495, 6.541], [0.74, 3.239, 8.283], [6.211, 2.083, 3.715], [8.056, 5.326, 3.69], [7.799, 8.878, 5.722], [4.259, 0.289, 9.832], [3.313, 8.453, 2.197], [3.945, 4.188, 11.073]]}}, "run_times": ["melt and quench on the learned potential PET-MAD-S 1.6 (with VASP's single points, to correct its pressure), 6 runs (100 to 103 atoms): 5,729 to 6,332 s each on 4 vCPUs (AMD EPYC, Intel Xeon).", "r²SCAN+rVV10 relaxation in VASP, 6 runs (100 to 103 atoms): 476 to 1,027 s each on 16 vCPUs (AMD EPYC, Intel Xeon).", "r²SCAN response to a field in VASP, 4 runs (100 to 103 atoms): 1,448 to 2,061 s each on 16 vCPUs (AMD EPYC, Intel Xeon).", "r²SCAN+rVV10 force constants in VASP, 4 runs (100 to 103 atoms): 799 to 1,580 s each on 16 vCPUs (AMD EPYC).", "r²SCAN+rVV10 elastic constants in VASP, 6 runs (100 to 103 atoms): 1,508 to 4,132 s each on 16 vCPUs (AMD EPYC, Intel Xeon).", "HSE06 levels in VASP, 4 runs (100 to 103 atoms): 145 to 258 s each on 16 vCPUs (AMD EPYC, Intel Xeon).", "r²SCAN optical spectrum in VASP, 4 runs (100 to 103 atoms): 367 to 775 s each on 16 vCPUs (AMD EPYC).", "r²SCAN response to a field in VASP (again, by damped steps, as the Born charges had missed their sum rule) (100 atoms): 2,819 s on 16 vCPUs (AMD EPYC)."]}